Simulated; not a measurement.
{"formula": "NbFe6Al5", "space_group": "Immm", "property": "band gap", "method": {"name": "HSE06, without phonons or spin–orbit coupling", "program": "dft", "known_error": "In our tests HSE06 closed several narrow gaps, of up to 0.3 eV, and an optical one of 0.75 eV. A zero can also be false where the real crystal has a lower symmetry."}, "notes": ["The remaining notes are on the crystal's structure and ground state.", "r²SCAN puts the magnetic metals Cr, Fe and Co too low in energy beside many of their compounds, so one that has been made can seem unstable, most of all where that element is among its competing phases.", "r²SCAN can give a metal moments that are too large, or that the real one lacks, and can choose the wrong order."], "values": {"band_gap_eV": 0.0}, "structure": {"cell": {"a": 4.233, "b": 5.739, "c": 12.652}, "sites": [["Nb", "2a", 0, 0, 0], ["Fe", "4h", 0, 0.2344, 0.5], ["Fe", "8l", 0, 0.2634, 0.1677], ["Al", "2d", 0.5, 0, 0.5], ["Al", "4i", 0, 0, 0.3287], ["Al", "4j", 0.5, 0, 0.162]], "relaxed_in": "r²SCAN", "starting_structure": "a calculated one from the Alexandria database"}, "ground_state": {"method": "r²SCAN", "program": "dft", "energy_above_hull_meV_per_atom": 116, "band_gap_eV": 0.0, "magnetic_order": "antiferromagnetic"}, "run_times": {"this_property": ["HSE06 single point with band energies (24 atoms, 64 k-points, bands at 6 k-points, spin-polarised): 1.9 min on 16 vCPUs (AMD EPYC).", "HSE06 single point (24 atoms, 64 k-points, spin-polarised): 2.4 min on 16 vCPUs (AMD EPYC).", "Together these used 69 vCPU-minutes."]}}